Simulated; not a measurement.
{"series": "Permittivity and gap: rutile TiO₂ with n times 1 Al for Ti and 1 Sb for Ti, in the lowest arrangement found, stress-free", "what_changes": "the share", "about": "These values are gathered from the members' own records, and the series may have further members that aren't given here. A pair of members is compared in the methods that have both. The methods disagree on it if two put it in opposite orders, each by more than any stated margin, and it's otherwise too close to tell if one is within that margin. Signs are counted likewise. A percentage is null where the mean size is within the margin. Agreement between methods doesn't show that they're right.", "quantities": [{"quantity": "1000 over the mean static permittivity", "methods_and_checks": [{"for": ["n = 0"], "about": "DFT in VASP at 0 K, in small ordered cells, from structures that the learned potential PET-MAD proposed. Each functional has its own relaxations. A ferroelectric cell's permittivity is that of one frozen domain. So a dopant or strain that makes it more polar can lower it here, and yet raise it at room temperature, by bringing the Curie point nearer. No such permittivity has a check against measurements. Of the checks against measurements that bear on such cells, r²SCAN+rVV10 passed 1 and missed 2, as the members' records say. Undoped rutile TiO₂ is much too soft here. Its permittivity in r²SCAN+rVV10 is about 270 along a and 440 along c, against a measured 90 and 167 at room temperature, and 115 and 251 at 4 K (Samara and Peercy). So it probably turns polar too readily with strain or dopants. In PBEsol even the stress-free crystal distorts, by its vibration at (½, ½, ¼), which the real one doesn't."}, {"for": ["n = 1 in 16 formula units, Ti₁₄AlSbO₃₂", "n = 1 in 8 formula units, Ti₆AlSbO₁₆", "n = 2 in 8 formula units, Ti₄Al₂Sb₂O₁₆", "n = 4 in 8 formula units, Al₄Sb₄O₁₆"], "about": "DFT in VASP at 0 K, in small ordered cells, from structures that the learned potential PET-MAD proposed. Each functional has its own relaxations. A ferroelectric cell's permittivity is that of one frozen domain. So a dopant or strain that makes it more polar can lower it here, and yet raise it at room temperature, by bringing the Curie point nearer. No such permittivity has a check against measurements. Of the checks against measurements that bear on such cells, r²SCAN+rVV10 passed 1 and missed 3, as the members' records say. It missed the check of changes with doping and alloying. A doped cell is one arrangement in one shape of cell, either of which can decide the sign of a change. Undoped rutile TiO₂ is much too soft here. Its permittivity in r²SCAN+rVV10 is about 270 along a and 440 along c, against a measured 90 and 167 at room temperature, and 115 and 251 at 4 K (Samara and Peercy). So it probably turns polar too readily with strain or dopants. In PBEsol even the stress-free crystal distorts, by its vibration at (½, ½, ¼), which the real one doesn't."}], "members": [{"member": "n = 0", "note": "Its own record lists a doubt.", "r²SCAN+rVV10": 3.1, "PBEsol": 2.1, "LDA": 4.1}, {"member": "n = 1 in 16 formula units, Ti₁₄AlSbO₃₂", "note": "By formal charges, its ions' shifts give a polarisation in µC/cm² of 1.4 in r²SCAN+rVV10, 1.2 in PBEsol and 1.3 in the LDA. Its own record lists a doubt.", "r²SCAN+rVV10": 4.9, "PBEsol": 2.3, "LDA": 6.0}, {"member": "n = 1 in 8 formula units, Ti₆AlSbO₁₆", "note": "By formal charges, its ions' shifts give a polarisation in µC/cm² of 5.9 in r²SCAN+rVV10, 6.4 in PBEsol and 5.8 in the LDA. Its own record lists a doubt.", "r²SCAN+rVV10": 4.9, "PBEsol": 6.1, "LDA": 9.9}, {"member": "n = 2 in 8 formula units, Ti₄Al₂Sb₂O₁₆", "note": "As the cell repeats, its added Al and Sb atoms form an endless network of sites under 4.7 Å apart.", "r²SCAN+rVV10": 26.1, "PBEsol": 20.8, "LDA": 26.0}, {"member": "n = 4 in 8 formula units, Al₄Sb₄O₁₆", "note": "As the cell repeats, its added Al and Sb atoms form an endless network of sites under 4.7 Å apart.", "r²SCAN+rVV10": 93.9, "PBEsol": 87.7, "LDA": 91.8}], "agreement": {"margin": 0.7, "all methods": {"on_each_member's_sign": {"agree": 5, "disagree": 0}, "on_each_pair's_order": {"agree": 8, "disagree": 0, "too_close_to_tell": 2}}, "PBEsol against r²SCAN+rVV10": {"on_each_member's_sign": {"agree": 5, "disagree": 0}, "on_each_pair's_order": {"agree": 8, "disagree": 0, "too_close_to_tell": 2}, "mean_difference": -2.78, "mean_absolute_difference_as_percent_of_the_mean_size": 12.3, "mean_absolute_difference_in_changes_between_members_as_percent_of_their_mean_size": 9.4}, "LDA against r²SCAN+rVV10": {"on_each_member's_sign": {"agree": 5, "disagree": 0}, "on_each_pair's_order": {"agree": 9, "disagree": 0, "too_close_to_tell": 1}, "mean_difference": 0.98, "mean_absolute_difference_as_percent_of_the_mean_size": 7.0, "mean_absolute_difference_in_changes_between_members_as_percent_of_their_mean_size": 7.6}}}, {"quantity": "the permittivity between fields of ±1 MV/cm along the most polarisable axis", "methods_and_checks": [{"for": ["n = 0"], "about": "DFT in VASP at 0 K, in small ordered cells, from structures that the learned potential PET-MAD proposed. Each functional has its own relaxations. Of the checks against measurements that bear on such cells, r²SCAN+rVV10 passed none and missed 1, as the members' records say."}, {"for": ["n = 1 in 16 formula units, Ti₁₄AlSbO₃₂", "n = 1 in 8 formula units, Ti₆AlSbO₁₆", "n = 2 in 8 formula units, Ti₄Al₂Sb₂O₁₆", "n = 4 in 8 formula units, Al₄Sb₄O₁₆"], "about": "DFT in VASP at 0 K, in small ordered cells, from structures that the learned potential PET-MAD proposed. Each functional has its own relaxations. Of the checks against measurements that bear on such cells, r²SCAN+rVV10 passed none and missed 1, as the members' records say. A doped cell is one arrangement in one shape of cell, either of which can decide the sign of a change."}], "members": [{"member": "n = 0", "note": "Its own record lists a doubt.", "r²SCAN+rVV10": 304.0, "PBEsol": 415.0, "LDA": 272.0}, {"member": "n = 1 in 16 formula units, Ti₁₄AlSbO₃₂", "note": "Its own record lists a doubt.", "r²SCAN+rVV10": 212.0, "PBEsol": 289.0, "LDA": 192.0}, {"member": "n = 1 in 8 formula units, Ti₆AlSbO₁₆", "note": "Its own record lists a doubt.", "r²SCAN+rVV10": 102.0, "PBEsol": 139.0, "LDA": 95.7}, {"member": "n = 2 in 8 formula units, Ti₄Al₂Sb₂O₁₆", "note": "As the cell repeats, its added Al and Sb atoms form an endless network of sites under 4.7 Å apart.", "r²SCAN+rVV10": 67.6, "PBEsol": 90.1, "LDA": 68.4}, {"member": "n = 4 in 8 formula units, Al₄Sb₄O₁₆", "note": "As the cell repeats, its added Al and Sb atoms form an endless network of sites under 4.7 Å apart.", "r²SCAN+rVV10": 11.4, "PBEsol": 12.3, "LDA": 11.7}], "agreement": {"margin": 8.2, "all methods": {"on_each_member's_sign": {"agree": 5, "disagree": 0}, "on_each_pair's_order": {"agree": 10, "disagree": 0}}, "PBEsol against r²SCAN+rVV10": {"on_each_member's_sign": {"agree": 5, "disagree": 0}, "on_each_pair's_order": {"agree": 10, "disagree": 0}, "mean_difference": 49.7, "mean_absolute_difference_as_percent_of_the_mean_size": 35.6, "mean_absolute_difference_in_changes_between_members_as_percent_of_their_mean_size": 37.7}, "LDA against r²SCAN+rVV10": {"on_each_member's_sign": {"agree": 5, "disagree": 0}, "on_each_pair's_order": {"agree": 10, "disagree": 0}, "mean_difference": -11.4, "mean_absolute_difference_as_percent_of_the_mean_size": 8.5, "mean_absolute_difference_in_changes_between_members_as_percent_of_their_mean_size": 11.8}}}, {"quantity": "the gap, in eV", "methods_and_checks": [{"for": ["n = 0"], "about": "DFT in VASP at 0 K, in small ordered cells, from structures that the learned potential PET-MAD proposed. Each functional has its own relaxations, but for the hybrids and any G₀W₀, which are on the r²SCAN+rVV10 structures. Of the checks against measurements that bear on such cells, HSE06 passed 1 and missed none, as the members' records say."}, {"for": ["n = 1 in 16 formula units, Ti₁₄AlSbO₃₂", "n = 1 in 8 formula units, Ti₆AlSbO₁₆", "n = 2 in 8 formula units, Ti₄Al₂Sb₂O₁₆", "n = 4 in 8 formula units, Al₄Sb₄O₁₆"], "about": "DFT in VASP at 0 K, in small ordered cells, from structures that the learned potential PET-MAD proposed. Each functional has its own relaxations, but for the hybrids and any G₀W₀, which are on the r²SCAN+rVV10 structures. Of the checks against measurements that bear on such cells, HSE06 passed 1 and missed none, as the members' records say. A doped cell is one arrangement in one shape of cell, either of which can decide the sign of a change."}], "members": [{"member": "n = 0", "note": "Its own record lists a doubt.", "r²SCAN+rVV10": 2.21, "PBEsol": 1.87, "LDA": 1.84, "HSE06": 3.4, "dielectric-dependent hybrid": 3.0, "G₀W₀": 3.56}, {"member": "n = 1 in 16 formula units, Ti₁₄AlSbO₃₂", "note": "Its own record lists a doubt.", "r²SCAN+rVV10": 2.17, "PBEsol": 1.78, "LDA": 1.76, "HSE06": 3.35, "dielectric-dependent hybrid": 3.04}, {"member": "n = 1 in 8 formula units, Ti₆AlSbO₁₆", "note": "Its own record lists a doubt.", "r²SCAN+rVV10": 2.28, "PBEsol": 1.84, "LDA": 1.83, "HSE06": 3.49, "dielectric-dependent hybrid": 3.3}, {"member": "n = 2 in 8 formula units, Ti₄Al₂Sb₂O₁₆", "note": "As the cell repeats, its added Al and Sb atoms form an endless network of sites under 4.7 Å apart.", "r²SCAN+rVV10": 2.05, "PBEsol": 1.57, "LDA": 1.58, "HSE06": 3.28, "dielectric-dependent hybrid": 3.35}, {"member": "n = 4 in 8 formula units, Al₄Sb₄O₁₆", "note": "As the cell repeats, its added Al and Sb atoms form an endless network of sites under 4.7 Å apart.", "r²SCAN+rVV10": 2.53, "PBEsol": 1.63, "LDA": 1.86, "HSE06": 3.69, "dielectric-dependent hybrid": 4.38}], "agreement": {"margin": 0.02, "all methods": {"on_each_member's_sign": {"agree": 5, "disagree": 0}, "on_each_pair's_order": {"agree": 2, "disagree": 8}}, "PBEsol against r²SCAN+rVV10": {"on_each_member's_sign": {"agree": 5, "disagree": 0}, "on_each_pair's_order": {"agree": 6, "disagree": 4}, "mean_difference": -0.51, "mean_absolute_difference_as_percent_of_the_mean_size": 22.7, "mean_absolute_difference_in_changes_between_members_as_percent_of_their_mean_size": 113.1}, "LDA against r²SCAN+rVV10": {"on_each_member's_sign": {"agree": 5, "disagree": 0}, "on_each_pair's_order": {"agree": 8, "disagree": 0, "too_close_to_tell": 2}, "mean_difference": -0.474, "mean_absolute_difference_as_percent_of_the_mean_size": 21.1, "mean_absolute_difference_in_changes_between_members_as_percent_of_their_mean_size": 61.7}, "HSE06 against r²SCAN+rVV10": {"on_each_member's_sign": {"agree": 5, "disagree": 0}, "on_each_pair's_order": {"agree": 10, "disagree": 0}, "mean_difference": 1.19, "mean_absolute_difference_as_percent_of_the_mean_size": 53.1, "mean_absolute_difference_in_changes_between_members_as_percent_of_their_mean_size": 15.9}, "dielectric-dependent hybrid against r²SCAN+rVV10": {"on_each_member's_sign": {"agree": 5, "disagree": 0}, "on_each_pair's_order": {"agree": 6, "disagree": 4}, "mean_difference": 1.17, "mean_absolute_difference_as_percent_of_the_mean_size": 51.9, "mean_absolute_difference_in_changes_between_members_as_percent_of_their_mean_size": 238.3}}}]}